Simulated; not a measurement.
{"title": "On δ-ZnCl₂(100), Hacac hands one acac to one Zn atom, and leaves with one of the surface's halogen atoms", "sort": "barrier of a ligand exchange", "process": "A model of a step in thermal atomic layer etching. Materials and reagents are varied systematically, so this pair needn't be a known or workable etch.", "equation": "Cl* + Hacac → acac* + HCl", "notation": "A star marks what is bound to the surface. Each gas is the one written molecule, though some would condense or form dimers, as those of Al and Ga do strongly. acac is acetylacetonate.", "surface": "δ-ZnCl₂(100). The reacting atom is one of the top Zn atoms, chosen for its low coordination. It starts with 4 Cl as neighbours, of which no Cl is terminal. Only paths that hand the ligand to that atom were searched.", "series": [{"series": "On chlorides, heavier halides and chlorinated surfaces, Hacac hands one acac to a metal atom, and leaves with one of the surface's halogen atoms", "what_changes": "the surface", "here": "δ-ZnCl₂(100)"}, {"series": "On δ-ZnCl₂(100), HL hands one L to one Zn atom, and leaves with one of the surface's halogen atoms", "what_changes": "the ligand L", "here": "acac"}], "method": {"slab": "The slab was cut from the crystal, at r²SCAN+rVV10's lattice, as a stoichiometric and nonpolar one whose ending the learned potential PET-MAD chose. Both its sides were relaxed in r²SCAN+rVV10 before its lowest atoms were held. For this record DFT relaxed all but the 25 held atoms of the slab's 72 (Zn₂₄Cl₄₈), in a periodic cell of 14.26 by 14.26 Å at 64° (1.82 nm²) that is 27.5 Å high.", "dft": "Plane-wave PAW DFT, with a cutoff of 540 eV (around which the plane waves fade out), the Γ point alone, Gaussian smearing of 0.02 eV and a dipole correction. Each gas is one molecule in a box, at the same cutoff. Structures were converged on r²SCAN+rVV10's own forces, to 0.03 eV/Å unless a doubt says otherwise, by our optimiser, in which a learned potential only chooses the next point. Each energy is then a single point with a search for lower electronic states, magnetic ones included. The values in HSE06-D3(BJ), rev-vdW-DF2, RPBE and ωB97M-V are such single points on r²SCAN+rVV10's structures, and not those methods' own minima or saddles. RPBE has no dispersion term, so can put a state that dispersion binds, as it does a large adsorbed molecule, far too high.", "search": "Paths were searched with the potential PET-MAD (PET-MAD-S 1.6, learned from r²SCAN without spin), with D3(BJ) added. From 32 choices of reacting atoms it relaxed 223 poses with the bonds half made, tried to climb from 42 of them to saddles, and drove the bonds from 20 other starts, and found 10 paths, repeats included. The choices were of these sorts: H goes to a bridging Cl of the same Zn atom; H goes to a bridging Cl that isn't bonded to that Zn atom. 2 of the lowest paths were then tried in DFT. The record gives one that runs downhill from the gas if there is one, and otherwise the lowest, preferring those without side reactions. Each saddle has a negative curvature in DFT, and was followed down on both sides. A lower path, or another reaction altogether, may exist. Any barrier between the gas and the path's start wasn't searched for in DFT. Where a path's products lie above its saddle, it was ranked mostly by their energy in the potential. The potential also searched for deeper bound states, from about 30 starts in which the ligand had already passed. By the potential, none was deep enough for its rise to the products to exceed the path's largest.", "zero_point_terms": "They are harmonic, from the vibrations of 11 atoms at and around the reacting bonds, with all the others held. None is given for a value whose free molecule isn't wholly among those atoms.", "warnings": "The optimiser's points go through the program's interface for dynamics, which can warn of a trajectory's energy whenever the search jumps to an unrelated structure. A real change of electronic state at a given structure shows against its single point, and is then listed as a doubt."}, "known_errors": ["This sort missed our check against the temperatures at which chlorosilanes begin to exchange Cl for F on fluoride powders, which tests only an order. Over 14 cases, the path's highest point over the free reagent in r²SCAN+rVV10 put 16 of 22 like pairs (73%) in the measured order, where the mark was 75% and chance gives 50%. No other reagent or sort of surface was tested. Si(CH₃)₄, which doesn't react, lay above SiCl₄ on 5 of the 5 fluorides that have both values, where the mark was 5 of 6. No single step's measured barrier was found.", "A search with twice the effort and another seed led DFT to a highest saddle or a product over 0.1 eV lower in 8 of 28 repeated cases (by up to 1.19 eV), and to another sort of outcome in 3. On bare oxides alone, it found a lower one in 4 of 7. A finer k-mesh changed 14 cases' energies by 0.003 eV on average (0.4% of their mean size), and by at most 0.01.", "Molecules and crystals passed our check of the changes between like cases, against measured or tabulated enthalpies, which include the vibrations that these energies lack. r²SCAN+rVV10's mean errors, with their shares of the enthalpies' mean size, were 0.17 eV (5%) for 19 sublimations of halides, 0.10 eV (9%) for 13 gaseous dimers and adducts, 0.31 eV (33%) for 9 gas reactions that each exchange two to four F for Cl (half of it from InF₃ alone) and 0.33 eV (35%) for 4 reactions that form gaseous acetylacetonates. In the first two groups its values mostly lie above the enthalpies. On r²SCAN+rVV10's structures the four shares were 4, 8, 50 and 52% in HSE06-D3(BJ); 11, 10, 39 and 46% in rev-vdW-DF2; 43, 42, 41 and 53% in RPBE; 4, 5, 35 and 24% in ωB97M-V.", "Energies are electronic ones, extrapolated to no smearing, with no zero-point, thermal or entropy terms and no spin–orbit coupling. They hold for this slab and coverage, and the slab's size wasn't varied for this case."], "doubts": ["Some of these results are doubtful; see the notes after them."], "reacting_bonds": {"site_and_mechanism": "H goes to a bridging Cl of the same Zn atom", "bonds_to_form": ["O74–Zn21", "H73–Cl63"], "bonds_to_break": ["H73–O80"], "bonds_free_to_break_or_stay": ["Cl63–Zn21"]}, "outcome": "One saddle was found on the path. The step's largest rise is from the adsorbed complex to the products apart.", "values": [{"quantity": "barrier", "definition": "The energy of the saddle less that of the adsorbed complex. The path itself starts 0.07 eV above the latter, and no barrier between those two was calculated.", "eV": {"r²SCAN+rVV10": 1.46, "HSE06-D3(BJ)": 1.57, "rev-vdW-DF2": 1.46, "RPBE": 1.78, "ωB97M-V": 1.58}, "agreement": "The slab's 4 methods with dispersion span 0.12 eV, or 8% of r²SCAN+rVV10's value.", "zero_point_term_to_add_eV": {"r²SCAN+rVV10": -0.15}}, {"quantity": "saddle's energy from the gas", "definition": "The energy of the saddle less that of the reactants apart. It's negative where the saddle lies below the gas's level.", "eV": {"r²SCAN+rVV10": 0.7, "HSE06-D3(BJ)": 0.86, "rev-vdW-DF2": 0.83, "RPBE": 2.01, "ωB97M-V": 0.76}, "agreement": "The slab's 4 methods with dispersion agree on the sign, and span 0.16 eV, or 23% of r²SCAN+rVV10's value. RPBE, without dispersion, has the same sign as r²SCAN+rVV10."}, {"quantity": "reverse barrier", "definition": "The energy of the saddle less that of the path's end.", "eV": {"r²SCAN+rVV10": 0.27, "HSE06-D3(BJ)": 0.27, "rev-vdW-DF2": 0.25, "RPBE": 0.26, "ωB97M-V": 0.38}, "agreement": "The slab's 4 methods with dispersion span 0.13 eV, or 48% of r²SCAN+rVV10's value.", "zero_point_term_to_add_eV": {"r²SCAN+rVV10": -0.04}}, {"quantity": "largest rise", "definition": "Each method's own largest rise from one state to a later one, between the reactants and the products, among the states that it calculated. In r²SCAN+rVV10 it's from the adsorbed complex to the products apart.", "eV": {"r²SCAN+rVV10": 1.57, "HSE06-D3(BJ)": 1.62, "rev-vdW-DF2": 1.52, "RPBE": 2.01, "ωB97M-V": 1.58}, "agreement": "The slab's 4 methods with dispersion span 0.10 eV, or 6% of r²SCAN+rVV10's value.", "zero_point_term_to_add_eV": {"r²SCAN+rVV10": -0.17}}, {"quantity": "adsorption energy", "definition": "The energy of the adsorbed complex less that of the reactants apart. It's negative where the gas binds, before it reacts. Only places near the reacting sites were searched.", "eV": {"r²SCAN+rVV10": -0.76, "HSE06-D3(BJ)": -0.71, "rev-vdW-DF2": -0.62, "RPBE": 0.23, "ωB97M-V": -0.81}, "agreement": "The slab's 4 methods with dispersion agree on the sign, and span 0.19 eV, or 25% of r²SCAN+rVV10's value. RPBE, without dispersion, has the opposite sign to r²SCAN+rVV10."}, {"quantity": "reaction energy", "definition": "The energy of the products apart less that of the reactants apart. It's negative where the step releases energy. The surface after was relaxed from this path's end, and may not be in its lowest form.", "eV": {"r²SCAN+rVV10": 0.81, "HSE06-D3(BJ)": 0.91, "rev-vdW-DF2": 0.9, "RPBE": 1.48, "ωB97M-V": 0.74}, "agreement": "The slab's 4 methods with dispersion agree on the sign, and span 0.17 eV, or 21% of r²SCAN+rVV10's value. RPBE, without dispersion, has the same sign as r²SCAN+rVV10."}, {"quantity": "reaction energy before anything leaves", "definition": "The energy of the path's end less that of the reactants apart.", "eV": {"r²SCAN+rVV10": 0.43, "HSE06-D3(BJ)": 0.59, "rev-vdW-DF2": 0.59, "RPBE": 1.76, "ωB97M-V": 0.38}, "agreement": "The slab's 4 methods with dispersion agree on the sign, and span 0.21 eV, or 49% of r²SCAN+rVV10's value. RPBE, without dispersion, has the same sign as r²SCAN+rVV10."}, {"quantity": "desorption energy of what leaves", "definition": "The energy of the products apart less that of the path's end. It includes the surface's relaxation afterwards, and no barrier to it was searched for.", "eV": {"r²SCAN+rVV10": 0.38, "HSE06-D3(BJ)": 0.32, "rev-vdW-DF2": 0.31, "RPBE": -0.28, "ωB97M-V": 0.35}, "agreement": "The slab's 4 methods with dispersion agree on the sign, and span 0.07 eV, or 18% of r²SCAN+rVV10's value. RPBE, without dispersion, has the opposite sign to r²SCAN+rVV10.", "zero_point_term_to_add_eV": {"r²SCAN+rVV10": -0.05}}, {"quantity": "reaction energy once the surface has settled", "definition": "The same equation's energy, with the surface after in the lowest form that a separate search found for the ligand on that atom. It was relaxed by DFT, at a cutoff of 570 eV throughout, and no path to it was calculated. This record's doubts don't cover that form.", "eV": {"r²SCAN+rVV10": 0.36, "rev-vdW-DF2": 0.43, "RPBE": 1.03, "HSE06-D3(BJ)": 0.45, "ωB97M-V": 0.23}, "agreement": "The slab's 4 methods with dispersion agree on the sign, and span 0.22 eV, or 61% of r²SCAN+rVV10's value. RPBE, without dispersion, has the same sign as r²SCAN+rVV10."}], "rate_constants": {"about": "log₁₀ of rates in s⁻¹ over one saddle at one site, by harmonic transition-state theory. Each takes its method's energies, and r²SCAN+rVV10's quantum vibrations of the atoms that the zero-point terms cover, with those under 50 cm⁻¹ raised to that. The spread is that of the methods with dispersion. It isn't the whole error, since tunnelling, other paths, anharmonic motion and the other atoms' entropy are left out. None is given where a barrier is too low for the theory, or from a molecule that the method binds by under 3kT. They haven't been checked against measurements, and aren't rates of growth or etching.", "tables": [{"of": "From the adsorbed complex over the saddle. The molecule can desorb instead, so this doesn't rank gases by how readily they react. The products lie above this saddle, so the whole step can be far slower.", "rates": [{"celsius": 150, "log10_per_second": {"r²SCAN+rVV10": -2.6, "HSE06-D3(BJ)": -3.9, "rev-vdW-DF2": -2.5, "RPBE": null, "ωB97M-V": -3.9}, "spread_in_decades": 1.4}, {"celsius": 250, "log10_per_second": {"r²SCAN+rVV10": 0.4, "HSE06-D3(BJ)": -0.6, "rev-vdW-DF2": 0.5, "RPBE": null, "ωB97M-V": -0.7}, "spread_in_decades": 1.2}, {"celsius": 350, "log10_per_second": {"r²SCAN+rVV10": 2.5, "HSE06-D3(BJ)": 1.6, "rev-vdW-DF2": 2.6, "RPBE": null, "ωB97M-V": 1.6}, "spread_in_decades": 1.0}]}, {"of": "Backwards from the path's end over the saddle. The molecule can desorb instead, so this doesn't rank gases by how readily they react.", "rates": [{"celsius": 150, "log10_per_second": {"r²SCAN+rVV10": 9.5, "HSE06-D3(BJ)": 9.5, "rev-vdW-DF2": 9.8, "RPBE": null, "ωB97M-V": 8.3}, "spread_in_decades": 1.5}, {"celsius": 250, "log10_per_second": {"r²SCAN+rVV10": 10.0, "HSE06-D3(BJ)": 10.1, "rev-vdW-DF2": 10.3, "RPBE": null, "ωB97M-V": 9.0}, "spread_in_decades": 1.3}, {"celsius": 350, "log10_per_second": {"r²SCAN+rVV10": 10.4, "HSE06-D3(BJ)": 10.4, "rev-vdW-DF2": 10.6, "RPBE": null, "ωB97M-V": 9.6}, "spread_in_decades": 1.0}]}]}, "states": {"about": "All of these are r²SCAN+rVV10's, unless a key names another method. An atom's number is its place in the cell, and a bonded neighbour is any atom within about 1.3 times the sum of the covalent radii, which at a saddle can be a mere contact. Energies count from the surface before the step, with any arriving gas far away. An imaginary wavenumber is from DFT's curvature along a direction that the optimiser's model gave, so its size is a lower limit. Stiff vibrations are the harmonic ones above 1300 cm⁻¹, of the atoms around the reacting bonds alone. A slab's gap and edges are those of the whole thin slab at its k-points, surface states and underside included, so they aren't the material's own. Where a molecule has no bound empty level, its LUMO is a state of its box. The dipole is the whole cell's, and is positive where its positive end is on top.", "in_order": [{"state": "the surface before the step", "is": "a minimum", "lengths_Å": {"Cl63–Zn21": 2.29}, "bonded_neighbours_Å": {"Zn21": "Cl45 2.27, Cl48 2.27, Cl63 2.29, Cl62 2.31", "Cl63": "Zn11 2.29, Zn21 2.29"}, "bader_charges_e": {"Zn21": 1.19, "Cl63": -0.59}, "gap_eV": {"r²SCAN+rVV10": 3.82, "HSE06-D3(BJ)": 4.74}, "band_edges_from_the_vacuum_eV": {"r²SCAN+rVV10": {"highest_filled": -7.2, "lowest_empty": -3.38}, "HSE06-D3(BJ)": {"highest_filled": -7.83, "lowest_empty": -3.09}}, "dipole_e_Å": 0.49}, {"state": "the arriving gas", "is": "a molecule of C₅H₈O₂", "lengths_Å": {"H73–O80": 1.03}, "stiff_vibrations_per_cm": [1336, 1555, 1634, 2607], "bonded_neighbours_Å": {"H73": "O80 1.03", "O74": "C75 1.25", "O80": "H73 1.03, C78 1.31"}, "bader_charges_e": {"H73": 0.64, "O74": -1.2, "O80": -1.2}, "homo_lumo_gap_eV": {"r²SCAN+rVV10": 4.08, "HSE06-D3(BJ)": 4.96}}, {"state": "the adsorbed complex", "is": "a minimum off the path, the lowest that was found with the gas whole, which may lie at another site", "energy_eV": -0.76, "lengths_Å": {"H73–O80": 1.0, "O74–Zn21": 2.1, "C75–Zn21": 3.1}, "stiff_vibrations_per_cm": [1352, 1503, 1526, 3094], "bonded_neighbours_Å": {"Zn21": "O74 2.10, Cl45 2.33, Cl63 2.36, Cl62 2.38, Cl48 2.44", "H73": "O80 1.00", "O74": "C75 1.28, Zn21 2.10", "C75": "O74 1.28, C77 1.41, C76 1.49", "O80": "H73 1.00, C78 1.31"}, "bader_charges_e": {"Zn21": 1.26, "H73": 0.65, "O74": -1.24, "C75": 0.84, "O80": -1.18, "sum over the atoms from the gas": 0.06}, "gap_eV": {"r²SCAN+rVV10": 3.65, "HSE06-D3(BJ)": 4.64}, "dipole_e_Å": 1.2}, {"state": "the path's start", "is": "a minimum", "energy_eV": -0.69, "lengths_Å": {"O74–Zn21": 2.12, "H73–Cl63": 2.62, "H73–O80": 1.0, "Cl63–Zn21": 2.38}}, {"state": "the saddle", "is": "a saddle", "energy_eV": 0.7, "lengths_Å": {"O74–Zn21": 1.94, "H73–Cl63": 1.4, "H73–O80": 1.44, "Cl63–Zn21": 4.12}, "angles_deg": {"Cl63–Zn21–O74": 54, "O80–H73–Cl63": 145, "Zn21–Cl63–H73": 31}, "imaginary_wavenumber_per_cm": 223, "stiff_vibrations_per_cm": [1354, 1509, 1655], "bonded_neighbours_Å": {"Zn21": "O74 1.94, Cl48 2.28, Cl45 2.29, Cl62 2.34", "Cl63": "H73 1.40, Zn11 2.55", "H73": "Cl63 1.40", "O74": "C75 1.27, Zn21 1.94", "O80": "C78 1.30, Zn11 2.10"}, "bader_charges_e": {"Zn21": 1.26, "Cl63": -0.48, "H73": 0.47, "O74": -1.22, "O80": -1.23}, "gap_eV": {"r²SCAN+rVV10": 3.62, "HSE06-D3(BJ)": 4.47}, "dipole_e_Å": 1.13, "other_bonds_since_the_reactants": "Zn11–O80 formed"}, {"state": "the path's end", "is": "a minimum", "energy_eV": 0.43, "lengths_Å": {"O74–Zn21": 1.99, "H73–Cl63": 1.32, "H73–O80": 2.59, "Cl63–Zn21": 4.19}, "stiff_vibrations_per_cm": [1322, 1485, 2435], "bonded_neighbours_Å": {"Zn21": "O74 1.99, O80 2.30, Cl48 2.28, Cl45 2.32, Cl62 2.43", "Cl63": "H73 1.32", "H73": "Cl63 1.32", "O74": "C75 1.29, Zn21 1.99", "O80": "C78 1.30, Zn11 1.98, Zn21 2.30"}, "bader_charges_e": {"Zn21": 1.28, "Cl63": -0.39, "H73": 0.39, "O74": -1.22, "O80": -1.25}, "gap_eV": {"r²SCAN+rVV10": 3.4, "HSE06-D3(BJ)": 4.39}, "dipole_e_Å": 1.23, "other_bonds_since_the_reactants": "Zn11–O80 and Zn21–O80 formed, and Zn11–Cl63 parted"}, {"state": "the surface after the step", "is": "a minimum", "lengths_Å": {"O74–Zn21": 1.98}, "stiff_vibrations_per_cm": [1327, 1547], "bonded_neighbours_Å": {"Zn21": "O74 1.98, O80 2.21, Cl48 2.29, Cl45 2.35, Cl62 2.46", "O74": "C75 1.26, Zn21 1.98", "O80": "C78 1.32, Zn11 1.94, Zn21 2.21"}, "bader_charges_e": {"Zn21": 1.29, "O74": -1.2, "O80": -1.25}, "gap_eV": {"r²SCAN+rVV10": 3.67, "HSE06-D3(BJ)": 4.58}, "band_edges_from_the_vacuum_eV": {"r²SCAN+rVV10": {"highest_filled": -6.5, "lowest_empty": -2.83}, "HSE06-D3(BJ)": {"highest_filled": -7.05, "lowest_empty": -2.46}}, "dipole_e_Å": 1.19, "other_bonds_since_the_reactants": "Zn11–O80 and Zn21–O80 formed"}, {"state": "the leaving gas", "is": "a molecule of HCl", "lengths_Å": {"H73–Cl63": 1.28}, "stiff_vibrations_per_cm": [2971], "bonded_neighbours_Å": {"Cl63": "H73 1.28", "H73": "Cl63 1.28"}, "bader_charges_e": {"Cl63": -0.29, "H73": 0.29}, "homo_lumo_gap_eV": {"r²SCAN+rVV10": 7.77, "HSE06-D3(BJ)": 8.29}}]}, "structures": {"about": "Positions in Å of the reacting groups and the atoms that hold them, with the vacuum along +z. The minima and saddles are r²SCAN+rVV10's. The slab is periodic in its plane, so two bonded atoms may be printed a cell apart.", "the path's start": "Zn11 12.45 7.96 14.44; Zn21 11.77 11.86 15.09; Cl45 13.85 12.42 14.18; Cl48 10.84 11.72 12.83; Cl62 10.26 13.52 15.75; Cl63 11.52 9.58 15.69; H73 13.63 10.55 16.89; O74 12.73 11.91 16.98; C75 13.54 12.71 17.54; C76 13.11 14.11 17.82; C77 14.84 12.29 17.88; C78 15.30 11.02 17.56; C79 16.68 10.56 17.81; O80 14.52 10.12 17.01; H81 13.05 14.65 16.88; H82 13.80 14.63 18.49; H83 12.10 14.11 18.24; H84 15.52 12.98 18.35; H85 16.67 9.73 18.53; H86 17.32 11.35 18.18; H87 17.10 10.16 16.88", "the saddle": "Zn11 12.42 7.84 14.54; Zn21 11.54 11.98 14.93; Cl45 13.69 12.61 14.42; Cl48 10.88 11.35 12.83; Cl62 10.17 13.80 15.43; Cl63 10.60 8.21 16.29; H73 11.54 9.24 16.16; O74 11.25 11.47 16.77; C75 12.15 11.42 17.67; C76 11.82 12.08 18.97; C77 13.40 10.80 17.49; C78 13.71 9.99 16.40; C79 15.09 9.48 16.21; O80 12.78 9.64 15.55; H81 11.64 13.14 18.79; H82 12.61 11.97 19.71; H83 10.89 11.66 19.35; H84 14.17 10.97 18.23; H85 15.27 8.63 16.88; H86 15.82 10.25 16.45; H87 15.24 9.14 15.19", "the path's end": "Zn11 12.57 7.96 14.54; Zn21 11.59 11.62 14.82; Cl45 13.67 12.56 14.42; Cl48 10.93 11.26 12.67; Cl62 10.34 13.62 15.38; Cl63 10.58 7.95 16.57; H73 10.54 9.26 16.51; O74 10.84 11.00 16.56; C75 11.66 11.11 17.56; C76 11.09 11.69 18.81; C77 12.99 10.71 17.49; C78 13.52 10.00 16.41; C79 14.95 9.56 16.45; O80 12.81 9.75 15.36; H81 10.74 12.70 18.60; H82 11.80 11.70 19.63; H83 10.20 11.10 19.09; H84 13.64 10.90 18.33; H85 15.13 8.91 17.31; H86 15.58 10.45 16.56; H87 15.23 9.04 15.54"}, "notes_on_the_results": {"doubts": ["Another proposed path, which might be lower, came to nothing in DFT. The path has a hump, at which no saddle was found.", "The potential also found a route to the products apart with no saddle, whose top it puts at +0.3 eV, so the gas may be able to leave without crossing this one.", "This path leaves the surface 0.45 eV above its lowest form, so its reaction energy, and any rise to its products, overstate what the exchange has to cost."]}, "run_times": ["search for a molecule's low forms with the learned potential OrbMol-v2, 2 runs (2 to 15 atoms): 9 to 105 s each on 8 vCPUs (AMD EPYC).", "search for the step's paths with the learned potential PET-MAD and D3(BJ) (87 atoms): 3,146 s on 16 vCPUs (AMD EPYC).", "r²SCAN+rVV10 relaxation, with the learned potential PET-MAD choosing the steps, 10 runs (72 to 87 atoms): 28 to 147 s each on 16 vCPUs (AMD EPYC, Intel Xeon).", "r²SCAN+rVV10 single point, with a search for lower electronic states, 13 runs (72 to 87 atoms): 53 to 256 s each on 16 vCPUs (AMD EPYC, AMD EPYC 9755, Intel Xeon, Intel Xeon 6975P-C).", "r²SCAN+rVV10 relaxation of a molecule in the DFT code, with the learned potential PET-MAD choosing the steps, 3 runs (2 to 15 atoms): 15 to 26 s each on 8 vCPUs (AMD EPYC).", "r²SCAN+rVV10 single point of a molecule in the DFT code, with a search for lower electronic states, 5 runs (2 to 15 atoms): 13 to 48 s each on 8 vCPUs (AMD EPYC, AMD EPYC 9755).", "r²SCAN+rVV10 search for saddles and their ends in the DFT code, with the learned potential PET-MAD choosing the steps (87 atoms): 2,017 s on 16 vCPUs (AMD EPYC).", "rev-vdW-DF2 single point of a molecule in the DFT code, with a search for lower electronic states, 4 runs (2 to 15 atoms): 12 to 30 s each on 8 vCPUs (AMD EPYC).", "RPBE single point of a molecule in the DFT code, with a search for lower electronic states, 4 runs (2 to 15 atoms): 9 to 18 s each on 8 vCPUs (AMD EPYC).", "HSE06-D3(BJ) single point of a molecule in the DFT code, with a search for lower electronic states, 3 runs (2 to 15 atoms): 10 to 35 s each on 8 vCPUs (AMD EPYC).", "ωB97M-V single point of a molecule in the DFT code, with a search for lower electronic states, 3 runs (2 to 15 atoms): 28 to 82 s each on 8 vCPUs (AMD EPYC).", "rev-vdW-DF2 single point, with a search for lower electronic states, 3 runs (72 to 85 atoms): 39 to 61 s each on 16 vCPUs (AMD EPYC).", "RPBE single point, with a search for lower electronic states, 3 runs (72 to 85 atoms): 20 to 38 s each on 16 vCPUs (AMD EPYC).", "HSE06-D3(BJ) single point, with a search for lower electronic states, 2 runs (72 atoms): 12 to 16 s each on one H100.", "ωB97M-V single point, with a search for lower electronic states (72 atoms): 31 s on one H100.", "rev-vdW-DF2 single points on 4 structures in the DFT code, with a search for lower electronic states (87 atoms): 189 s on 16 vCPUs (AMD EPYC).", "RPBE single points on 4 structures in the DFT code, with a search for lower electronic states (87 atoms): 164 s on 16 vCPUs (AMD EPYC).", "HSE06-D3(BJ) single points on 4 structures in the DFT code, with a search for lower electronic states (87 atoms): 74 s on one H100.", "ωB97M-V single points on 4 structures in the DFT code, with a search for lower electronic states (87 atoms): 171 s on one H100.", "r²SCAN+rVV10 force constants by finite differences in the DFT code, 5 runs (72 to 87 atoms): 357 to 1,078 s each on 16 vCPUs (AMD EPYC, Intel Xeon).", "r²SCAN+rVV10 force constants by finite differences in the DFT code, 2 runs (2 to 15 atoms): 23 to 125 s each on 8 vCPUs (AMD EPYC).", "search for bound states with the learned potential PET-MAD and D3(BJ) (87 atoms): 191 s on 16 vCPUs (AMD EPYC).", "ωB97M-V single point, with a search for lower electronic states (72 atoms): 36 s on one H200.", "search for low forms with the learned potential PET-MAD and D3(BJ) (85 atoms): 1,106 s on 16 vCPUs (AMD EPYC).", "HSE06-D3(BJ) single point, with a search for lower electronic states (85 atoms): 405 s on 16 vCPUs (Intel Xeon).", "a run of the DFT code that needed more memory (85 atoms): 1,627 s on 16 vCPUs (Intel Xeon).", "ωB97M-V single point, with a search for lower electronic states (85 atoms): 691 s on 32 vCPUs (AMD EPYC).", "r²SCAN+rVV10 relaxation of a molecule in the DFT code, with the learned potential OrbMol-v2 choosing the steps, 2 runs (2 to 15 atoms): 13 to 28 s each on 16 vCPUs (AMD EPYC).", "HSE06-D3(BJ) single point of a molecule in the DFT code, with a search for lower electronic states (15 atoms): 13 s on one H200.", "ωB97M-V single point of a molecule in the DFT code, with a search for lower electronic states (15 atoms): 21 s on one H200."]}